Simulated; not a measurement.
{"material": "amorphous Si₀.₉Al₀.₁O₀.₄₃N₁.₀₁ on 4H-SiC", "family": "amorphous insulators on GaN and silicon carbide", "design": {"channel": "4H-SiC", "host": "Si", "guest": "Al", "share": 0.1, "nitrogen": 0.7}, "what": "one periodic stack of amorphous Si₀.₉Al₀.₁O₀.₄₃N₁.₀₁ and 4H-SiC(0001), with two interfaces", "formula": "Al5C120H24N57O24Si165", "method": "Quenched from the melt with the learned potential PET-MAD, and partly relaxed in r²SCAN with the channel's inner planes held. The barriers use this stack's line-up, HSE06 edges for the channel, and dielectric-dependent PBE0 edges for the vibrating glass. The channel is two mirrored halves, whose backs are capped with hydrogen and face each other across a gap.", "check_against_measurements": {"summary": "Barriers for holes were compared with 18 photoemission values from three groups, mostly of simple oxides on GaN. A change of insulator within one group's values was 0.63 eV off, against 1.03 eV for predicting no change, but among the metal oxides alone it was hardly better than predicting no change. Barriers for electrons failed the same check (1.6 eV off, no better than no change), and oxynitrides, the interface's own dipole and the other properties are unchecked.", "properties": {"barrier for holes": {"bar": "missed, with an error in a change of 0.63 eV, where 0.5 was allowed and predicting no change gives 1.03", "least_change_taken_as_resolved": "0.65 eV"}}, "failed": {"barrier for electrons": "an error in a change of 1.63 eV, against a bar of 0.50 and 1.60 for predicting no change"}}, "known_limit": "Against 12 measured cases on GaN and SiC, ten of this method's conduction edges were within about 0.8 eV, as often high as low. MgO's was about 3 eV too low, and that of an oxide of Al and Ti 1.5 eV too high. So a change in the barrier for electrons between insulators was no better than predicting none.", "caveats": ["By our own rule, a cell is partly crystallised if its cations' strongest Bragg peak is over half a perfect crystal's. Glassy ones have 0.15 to 0.4 of it, and some lie between.", "The hybrid's gaps of these glasses can miss those of real films by about 2 eV either way. Silica's is 9.9 eV against a measured 8.9 (Afanas'ev and Stesmans, 2000), and MgO's barriers on GaN are 2.3 eV for holes and 0.1 for electrons, against a measured 1.2 and 2.8 (Supardan and colleagues, 2019)."], "quench_ps": 13.8, "partly_crystallised": false, "strongest_bragg_peak_of_the_cations": 0.233, "barriers_ev": {"electrons": 2.26, "holes": 0.136}, "r2scan_gap_at_one_k_point_ev": 0.289, "largest_force_left_ev_angstrom": 0.116, "structure_from_learned_potential": {"lattice_angstrom": [[9.228, 5.328, 0.0], [-9.228, 5.328, 0.0], [0.0, 0.0, 44.754]], "sites_fractional": [["Si", 0.994, 0.4961, 0.6118], ["Si", 0.1656, 0.8356, 0.6114], ["Si", 0.9899, 0.9953, 0.6125], ["Si", 0.1601, 0.3313, 0.6136], ["Si", 0.3242, 0.6597, 0.6115], ["Si", 0.326, 0.1642, 0.6146], ["Si", 0.4998, 0.501, 0.6115], ["Si", 0.6582, 0.8247, 0.6132], ["Si", 0.4937, 0.0031, 0.6119], ["Si", 0.6596, 0.3332, 0.6127], ["Si", 0.8353, 0.667, 0.611], ["Si", 0.8233, 0.1587, 0.6127], ["C", 0.161, 0.665, 0.598], ["C", 0.3289, 0.0011, 0.5977], ["C", 0.1601, 0.1643, 0.6003], ["C", 0.3295, 0.4961, 0.5982], ["C", 0.4935, 0.8306, 0.6], ["C", 0.4929, 0.3306, 0.5986], ["C", 0.6657, 0.6656, 0.5979], ["C", 0.8244, 0.9944, 0.5984], ["C", 0.663, 0.1676, 0.5982], ["C", 0.8286, 0.4972, 0.5986], ["C", 0.9991, 0.8345, 0.5973], ["C", 0.9933, 0.328, 0.5987], ["Si", 0.1658, 0.6666, 0.5558], ["Si", 0.3327, 0.0008, 0.5559], ["Si", 0.1658, 0.1665, 0.5568], ["Si", 0.3325, 0.4988, 0.556], ["Si", 0.4991, 0.8329, 0.5566], ["Si", 0.4984, 0.3323, 0.5563], ["Si", 0.6668, 0.6669, 0.5558], ["Si", 0.8317, 0.9989, 0.5562], ["Si", 0.6664, 0.1672, 0.5561], ["Si", 0.8324, 0.4992, 0.556], ["Si", 0.0002, 0.834, 0.5556], ["Si", 0.9987, 0.3319, 0.5563], ["C", 0.1667, 0.5, 0.5421], ["C", 0.3333, 0.8333, 0.5421], ["C", 0.1667, 1.0, 0.5421], ["C", 0.3333, 0.3333, 0.5421], ["C", 0.5, 0.6667, 0.5421], ["C", 0.5, 0.1667, 0.5421], ["C", 0.6667, 0.5, 0.5421], ["C", 0.8333, 0.8333, 0.5421], ["C", 0.6667, 1.0, 0.5421], ["C", 0.8333, 0.3333, 0.5421], ["C", 0.0, 0.6667, 0.5421], ["C", 0.0, 0.1667, 0.5421], ["Si", 0.1667, 0.5, 0.4998], ["Si", 0.3333, 0.8333, 0.4998], ["Si", 0.1667, 1.0, 0.4998], ["Si", 0.3333, 0.3333, 0.4998], ["Si", 0.5, 0.6667, 0.4998], ["Si", 0.5, 0.1667, 0.4998], ["Si", 0.6667, 0.5, 0.4998], ["Si", 0.8333, 0.8333, 0.4998], ["Si", 0.6667, 1.0, 0.4998], ["Si", 0.8333, 0.3333, 0.4998], ["Si", 0.0, 0.6667, 0.4998], ["Si", 0.0, 0.1667, 0.4998], ["C", 0.1667, 0.6667, 0.4857], ["C", 0.3333, 0.0, 0.4857], ["C", 0.1667, 0.1667, 0.4857], ["C", 0.3333, 0.5, 0.4857], ["C", 0.5, 0.8333, 0.4857], ["C", 0.5, 0.3333, 0.4857], ["C", 0.6667, 0.6667, 0.4857], ["C", 0.8333, 0.0, 0.4857], ["C", 0.6667, 0.1667, 0.4857], ["C", 0.8333, 0.5, 0.4857], ["C", 0.0, 0.8333, 0.4857], ["C", 0.0, 0.3333, 0.4857], ["Si", 0.1667, 0.6667, 0.4435], ["Si", 0.3333, 0.0, 0.4435], ["Si", 0.1667, 0.1667, 0.4435], ["Si", 0.3333, 0.5, 0.4435], ["Si", 0.5, 0.8333, 0.4435], ["Si", 0.5, 0.3333, 0.4435], ["Si", 0.6667, 0.6667, 0.4435], ["Si", 0.8333, 0.0, 0.4435], ["Si", 0.6667, 0.1667, 0.4435], ["Si", 0.8333, 0.5, 0.4435], ["Si", 0.0, 0.8333, 0.4435], ["Si", 0.0, 0.3333, 0.4435], ["C", 1.0, 0.5, 0.4296], ["C", 0.1667, 0.8333, 0.4296], ["C", 0.0, 0.0, 0.4296], ["C", 0.1667, 0.3333, 0.4296], ["C", 0.3333, 0.6667, 0.4296], ["C", 0.3333, 0.1667, 0.4296], ["C", 0.5, 0.5, 0.4296], ["C", 0.6667, 0.8333, 0.4296], ["C", 0.5, 1.0, 0.4296], ["C", 0.6667, 0.3333, 0.4296], ["C", 0.8333, 0.6667, 0.4296], ["C", 0.8333, 0.1667, 0.4296], ["Si", 1.0, 0.5, 0.3873], ["Si", 0.1667, 0.8333, 0.3873], ["Si", 0.0, 0.0, 0.3873], ["Si", 0.1667, 0.3333, 0.3873], ["Si", 0.3333, 0.6667, 0.3873], ["Si", 0.3333, 0.1667, 0.3873], ["Si", 0.5, 0.5, 0.3873], ["Si", 0.6667, 0.8333, 0.3873], ["Si", 0.5, 1.0, 0.3873], ["Si", 0.6667, 0.3333, 0.3873], ["Si", 0.8333, 0.6667, 0.3873], ["Si", 0.8333, 0.1667, 0.3873], ["C", 0.1667, 0.6667, 0.3732], ["C", 0.3333, 0.0, 0.3732], ["C", 0.1667, 0.1667, 0.3732], ["C", 0.3333, 0.5, 0.3732], ["C", 0.5, 0.8333, 0.3732], ["C", 0.5, 0.3333, 0.3732], ["C", 0.6667, 0.6667, 0.3732], ["C", 0.8333, 0.0, 0.3732], ["C", 0.6667, 0.1667, 0.3732], ["C", 0.8333, 0.5, 0.3732], ["C", 0.0, 0.8333, 0.3732], ["C", 0.0, 0.3333, 0.3732], ["H", 0.1667, 0.6667, 0.3493], ["H", 0.3333, 0.0, 0.3493], ["H", 0.1667, 0.1667, 0.3493], ["H", 0.3333, 0.5, 0.3493], ["H", 0.5, 0.8333, 0.3493], ["H", 0.5, 0.3333, 0.3493], ["H", 0.6667, 0.6667, 0.3493], ["H", 0.8333, 0.0, 0.3493], ["H", 0.6667, 0.1667, 0.3493], ["H", 0.8333, 0.5, 0.3493], ["H", 0.0, 0.8333, 0.3493], ["H", 0.0, 0.3333, 0.3493], ["Si", 0.0075, 0.5094, 0.0074], ["Si", 0.1739, 0.8353, 0.9978], ["Si", 0.0075, 0.0084, 0.0038], ["Si", 0.1705, 0.3359, 0.0003], ["Si", 0.3487, 0.6696, 0.9979], ["Si", 0.3332, 0.1688, 0.0009], ["Si", 0.5061, 0.5028, 0.0003], ["Si", 0.6751, 0.8452, 0.9994], ["Si", 0.5048, 0.0102, 0.9952], ["Si", 0.6666, 0.3412, 0.0001], ["Si", 0.8423, 0.6833, 0.9987], ["Si", 0.8383, 0.1813, 0.9999], ["C", 0.1781, 0.671, 0.0135], ["C", 0.3388, 0.0039, 0.0124], ["C", 0.1712, 0.1727, 0.016], ["C", 0.3379, 0.5018, 0.0137], ["C", 0.5064, 0.8436, 0.0116], ["C", 0.5013, 0.3354, 0.015], ["C", 0.6715, 0.6752, 0.0135], ["C", 0.8395, 0.0121, 0.014], ["C", 0.669, 0.1733, 0.0128], ["C", 0.838, 0.5099, 0.0125], ["C", 0.0086, 0.8408, 0.0146], ["C", 0.0049, 0.3405, 0.0143], ["Si", 0.1696, 0.6679, 0.0566], ["Si", 0.3348, 0.0006, 0.0554], ["Si", 0.1679, 0.1677, 0.0574], ["Si", 0.3343, 0.5003, 0.0561], ["Si", 0.501, 0.8356, 0.0552], ["Si", 0.4998, 0.3331, 0.0567], ["Si", 0.6674, 0.6686, 0.0559], ["Si", 0.8337, 0.002, 0.0566], ["Si", 0.6658, 0.1666, 0.0557], ["Si", 0.8334, 0.502, 0.0565], ["Si", 0.0017, 0.8346, 0.0564], ["Si", 0.0007, 0.3338, 0.0572], ["C", 0.1667, 0.5, 0.0702], ["C", 0.3333, 0.8333, 0.0702], ["C", 0.1667, 1.0, 0.0702], ["C", 0.3333, 0.3333, 0.0702], ["C", 0.5, 0.6667, 0.0702], ["C", 0.5, 0.1667, 0.0702], ["C", 0.6667, 0.5, 0.0702], ["C", 0.8333, 0.8333, 0.0702], ["C", 0.6667, 1.0, 0.0702], ["C", 0.8333, 0.3333, 0.0702], ["C", 0.0, 0.6667, 0.0702], ["C", 0.0, 0.1667, 0.0702], ["Si", 0.1667, 0.5, 0.1125], ["Si", 0.3333, 0.8333, 0.1125], ["Si", 0.1667, 1.0, 0.1125], ["Si", 0.3333, 0.3333, 0.1125], ["Si", 0.5, 0.6667, 0.1125], ["Si", 0.5, 0.1667, 0.1125], ["Si", 0.6667, 0.5, 0.1125], ["Si", 0.8333, 0.8333, 0.1125], ["Si", 0.6667, 1.0, 0.1125], ["Si", 0.8333, 0.3333, 0.1125], ["Si", 0.0, 0.6667, 0.1125], ["Si", 0.0, 0.1667, 0.1125], ["C", 0.1667, 0.6667, 0.1266], ["C", 0.3333, 0.0, 0.1266], ["C", 0.1667, 0.1667, 0.1266], ["C", 0.3333, 0.5, 0.1266], ["C", 0.5, 0.8333, 0.1266], ["C", 0.5, 0.3333, 0.1266], ["C", 0.6667, 0.6667, 0.1266], ["C", 0.8333, 0.0, 0.1266], ["C", 0.6667, 0.1667, 0.1266], ["C", 0.8333, 0.5, 0.1266], ["C", 0.0, 0.8333, 0.1266], ["C", 0.0, 0.3333, 0.1266], ["Si", 0.1667, 0.6667, 0.1688], ["Si", 0.3333, 0.0, 0.1688], ["Si", 0.1667, 0.1667, 0.1688], ["Si", 0.3333, 0.5, 0.1688], ["Si", 0.5, 0.8333, 0.1688], ["Si", 0.5, 0.3333, 0.1688], ["Si", 0.6667, 0.6667, 0.1688], ["Si", 0.8333, 0.0, 0.1688], ["Si", 0.6667, 0.1667, 0.1688], ["Si", 0.8333, 0.5, 0.1688], ["Si", 0.0, 0.8333, 0.1688], ["Si", 0.0, 0.3333, 0.1688], ["C", 1.0, 0.5, 0.1827], ["C", 0.1667, 0.8333, 0.1827], ["C", 0.0, 0.0, 0.1827], ["C", 0.1667, 0.3333, 0.1827], ["C", 0.3333, 0.6667, 0.1827], ["C", 0.3333, 0.1667, 0.1827], ["C", 0.5, 0.5, 0.1827], ["C", 0.6667, 0.8333, 0.1827], ["C", 0.5, 1.0, 0.1827], ["C", 0.6667, 0.3333, 0.1827], ["C", 0.8333, 0.6667, 0.1827], ["C", 0.8333, 0.1667, 0.1827], ["Si", 1.0, 0.5, 0.225], ["Si", 0.1667, 0.8333, 0.225], ["Si", 0.0, 0.0, 0.225], ["Si", 0.1667, 0.3333, 0.225], ["Si", 0.3333, 0.6667, 0.225], ["Si", 0.3333, 0.1667, 0.225], ["Si", 0.5, 0.5, 0.225], ["Si", 0.6667, 0.8333, 0.225], ["Si", 0.5, 1.0, 0.225], ["Si", 0.6667, 0.3333, 0.225], ["Si", 0.8333, 0.6667, 0.225], ["Si", 0.8333, 0.1667, 0.225], ["C", 0.1667, 0.6667, 0.2391], ["C", 0.3333, 0.0, 0.2391], ["C", 0.1667, 0.1667, 0.2391], ["C", 0.3333, 0.5, 0.2391], ["C", 0.5, 0.8333, 0.2391], ["C", 0.5, 0.3333, 0.2391], ["C", 0.6667, 0.6667, 0.2391], ["C", 0.8333, 0.0, 0.2391], ["C", 0.6667, 0.1667, 0.2391], ["C", 0.8333, 0.5, 0.2391], ["C", 0.0, 0.8333, 0.2391], ["C", 0.0, 0.3333, 0.2391], ["H", 0.1667, 0.6667, 0.263], ["H", 0.3333, 0.0, 0.263], ["H", 0.1667, 0.1667, 0.263], ["H", 0.3333, 0.5, 0.263], ["H", 0.5, 0.8333, 0.263], ["H", 0.5, 0.3333, 0.263], ["H", 0.6667, 0.6667, 0.263], ["H", 0.8333, 0.0, 0.263], ["H", 0.6667, 0.1667, 0.263], ["H", 0.8333, 0.5, 0.263], ["H", 0.0, 0.8333, 0.263], ["H", 0.0, 0.3333, 0.263], ["N", 0.0008, 0.0515, 0.8611], ["N", 0.7524, 0.287, 0.7542], ["Al", 0.499, 0.7959, 0.7627], ["N", 0.4587, 0.2962, 0.8062], ["Si", 0.8545, 0.8784, 0.9489], ["Si", 0.6898, 0.214, 0.9458], ["Si", 0.6393, 0.9529, 0.8711], ["O", 0.8425, 0.2262, 0.9623], ["N", 0.8997, 0.7343, 0.8615], ["O", 0.6657, 0.1867, 0.6994], ["Si", 0.9894, 0.4941, 0.8279], ["Si", 0.6185, 0.1119, 0.7648], ["N", 0.307, 0.0052, 0.7035], ["Si", 0.1669, 0.1684, 0.9486], ["Si", 0.9225, 0.3576, 0.7708], ["N", 0.6748, 0.5992, 0.8044], ["Si", 0.7809, 0.1625, 0.8218], ["Si", 0.8639, 0.6909, 0.9244], ["N", 0.9437, 0.9677, 0.7499], ["Si", 0.5866, 0.4243, 0.9398], ["N", 0.3897, 0.5174, 0.8259], ["Si", 0.3014, 0.9305, 0.7405], ["Si", 0.4961, 0.3455, 0.6645], ["N", 0.8924, 0.3339, 0.8086], ["Si", 0.4574, 0.9553, 0.9214], ["Si", 0.4163, 0.4548, 0.7267], ["N", 0.6439, 0.981, 0.7504], ["N", 0.6165, 0.5032, 0.8558], ["N", 0.6994, 0.56, 0.916], ["Si", 0.8685, 0.8764, 0.8743], ["Si", 0.2823, 0.1514, 0.6915], ["O", 0.0083, 0.0176, 0.9651], ["O", 0.0433, 0.974, 0.8055], ["N", 0.8157, 0.9608, 0.7035], ["O", 0.4623, 0.6213, 0.7], ["O", 0.3343, 0.7761, 0.92], ["N", 0.2809, 0.4647, 0.7467], ["Si", 0.5207, 0.477, 0.8235], ["Al", 0.0364, 0.3461, 0.9375], ["O", 0.3981, 0.6672, 0.9635], ["O", 0.0077, 0.4925, 0.6485], ["N", 0.0431, 0.5406, 0.7612], ["Si", 0.4695, 0.9502, 0.817], ["N", 0.6434, 0.3217, 0.6517], ["Si", 0.7583, 0.9179, 0.7418], ["N", 0.6359, 0.7392, 0.7536], ["O", 0.8501, 0.0618, 0.8117], ["O", 0.1807, 0.3433, 0.8675], ["N", 0.5221, 0.434, 0.7538], ["O", 0.8679, 0.6814, 0.6472], ["N", 0.7449, 0.1464, 0.8594], ["N", 0.154, 0.5396, 0.9347], ["N", 0.8453, 0.4915, 0.7037], ["O", 0.7341, 0.272, 0.912], ["O", 0.2954, 0.6259, 0.6475], ["Si", 0.1831, 0.555, 0.7395], ["Si", 0.0743, 0.196, 0.8858], ["Si", 0.845, 0.2896, 0.8839], ["N", 0.4636, 0.8734, 0.8533], ["Si", 0.9986, 0.8307, 0.6624], ["N", 0.7869, 0.1239, 0.6515], ["Si", 0.421, 0.2465, 0.7683], ["O", 0.4015, 0.8337, 0.6823], ["Al", 0.1631, 0.2904, 0.7697], ["N", 0.8555, 0.7249, 0.9619], ["N", 0.3448, 0.9991, 0.8307], ["N", 0.0067, 0.6727, 0.9136], ["O", 0.0012, 0.2771, 0.7564], ["N", 0.5233, 0.5068, 0.6501], ["O", 0.1508, 0.3495, 0.6507], ["Si", 0.976, 0.9679, 0.7127], ["N", 0.6624, 0.3438, 0.9619], ["N", 0.1384, 0.8555, 0.762], ["Si", 0.0915, 0.9898, 0.7704], ["N", 0.4729, 0.3379, 0.9118], ["N", 0.9767, 0.8129, 0.7001], ["N", 0.841, 0.6476, 0.7527], ["N", 0.9606, 0.9694, 0.6508], ["Al", 0.3626, 0.6752, 0.8279], ["Si", 0.351, 0.6947, 0.7015], ["Si", 0.5479, 0.5074, 0.8925], ["N", 0.1794, 0.8133, 0.9619], ["Si", 0.3458, 0.6137, 0.9279], ["N", 0.5348, 0.0452, 0.9555], ["N", 0.3369, 0.1877, 0.6536], ["O", 0.5177, 0.4872, 0.9649], ["Si", 0.7572, 0.3353, 0.7182], ["N", 0.4876, 0.0317, 0.6495], ["O", 0.6014, 0.9669, 0.9063], ["Si", 0.6513, 0.1666, 0.6631], ["N", 0.1348, 0.2575, 0.811], ["N", 0.1627, 0.1516, 0.9122], ["O", 0.1708, 0.7604, 0.8656], ["Si", 0.1472, 0.4931, 0.6634], ["O", 0.3011, 0.1604, 0.9646], ["N", 0.9216, 0.47, 0.865], ["Si", 0.3727, 0.1653, 0.8309], ["N", 0.4403, 0.5794, 0.9039], ["Si", 0.9999, 0.6569, 0.8757], ["Si", 0.3258, 0.9102, 0.8654], ["Si", 0.8448, 0.6418, 0.7133], ["N", 0.1688, 0.8567, 0.6507], ["N", 0.1653, 0.5383, 0.8289], ["O", 0.1212, 0.1127, 0.701], ["Si", 0.1531, 0.7, 0.9347], ["N", 0.8845, 0.8597, 0.9132], ["N", 0.6197, 0.0999, 0.8036], ["O", 0.695, 0.6299, 0.6984], ["N", 0.236, 0.1639, 0.7616], ["Si", 0.9918, 0.6691, 0.7731], ["N", 0.3702, 0.0127, 0.8974], ["N", 0.7092, 0.8509, 0.8638], ["Si", 0.2101, 0.4045, 0.8336], ["N", 0.4138, 0.3294, 0.7003], ["N", 0.6588, 0.8108, 0.6529], ["N", 0.9391, 0.6138, 0.8111], ["Si", 0.0083, 0.0886, 0.8233], ["N", 0.4161, 0.8012, 0.7969], ["N", 0.3295, 0.7525, 0.7372], ["N", 0.9623, 0.2491, 0.9029], ["O", 0.3264, 0.2065, 0.8603], ["N", 0.4468, 0.0929, 0.7581], ["N", 0.1445, 0.3018, 0.963], ["Al", 0.3363, 0.1685, 0.8982], ["Si", 0.3338, 0.9329, 0.6709], ["Si", 0.8051, 0.9758, 0.6661], ["O", 0.7141, 0.8782, 0.9632], ["Si", 0.7885, 0.616, 0.8338], ["N", 0.1784, 0.5488, 0.6997], ["Si", 0.6718, 0.6076, 0.7665], ["Si", 0.5992, 0.6541, 0.6735]]}, "structure_after_r2scan": {"lattice_angstrom": [[9.228, 5.328, 0.0], [-9.228, 5.328, 0.0], [0.0, 0.0, 44.754]], "sites_fractional": [["Si", 0.994, 0.494, 0.6118], ["Si", 0.1647, 0.8328, 0.6113], ["Si", 0.9894, 0.9928, 0.6126], ["Si", 0.1595, 0.3293, 0.6134], ["Si", 0.3232, 0.6569, 0.6115], ["Si", 0.3256, 0.1618, 0.6146], ["Si", 0.4991, 0.4983, 0.6116], ["Si", 0.6573, 0.8218, 0.6134], ["Si", 0.4924, 0.9996, 0.612], ["Si", 0.6592, 0.3308, 0.6128], ["Si", 0.8347, 0.6645, 0.6109], ["Si", 0.8228, 0.1561, 0.6129], ["C", 0.1607, 0.6631, 0.5979], ["C", 0.3282, 0.9988, 0.5976], ["C", 0.1595, 0.1622, 0.6002], ["C", 0.3294, 0.4943, 0.5981], ["C", 0.4928, 0.8282, 0.6], ["C", 0.4926, 0.3285, 0.5985], ["C", 0.6654, 0.6633, 0.5979], ["C", 0.8242, 0.9923, 0.5984], ["C", 0.6623, 0.165, 0.5983], ["C", 0.8283, 0.495, 0.5985], ["C", 0.9985, 0.8324, 0.5972], ["C", 0.9924, 0.3259, 0.5986], ["Si", 0.1656, 0.6663, 0.5559], ["Si", 0.3324, 0.0003, 0.556], ["Si", 0.1657, 0.166, 0.5569], ["Si", 0.3325, 0.4984, 0.5561], ["Si", 0.4989, 0.8324, 0.5567], ["Si", 0.4983, 0.332, 0.5563], ["Si", 0.6667, 0.6665, 0.5559], ["Si", 0.8316, 0.9985, 0.5563], ["Si", 0.6663, 0.1668, 0.5562], ["Si", 0.8324, 0.4987, 0.5561], ["Si", 0.0002, 0.8337, 0.5557], ["Si", 0.9983, 0.3314, 0.5564], ["C", 0.1667, 0.5, 0.5421], ["C", 0.3333, 0.8333, 0.5421], ["C", 0.1667, 1.0, 0.5421], ["C", 0.3333, 0.3333, 0.5421], ["C", 0.5, 0.6667, 0.5421], ["C", 0.5, 0.1667, 0.5421], ["C", 0.6667, 0.5, 0.5421], ["C", 0.8333, 0.8333, 0.5421], ["C", 0.6667, 1.0, 0.5421], ["C", 0.8333, 0.3333, 0.5421], ["C", 0.0, 0.6667, 0.5421], ["C", 0.0, 0.1667, 0.5421], ["Si", 0.1667, 0.5, 0.4998], ["Si", 0.3333, 0.8333, 0.4998], ["Si", 0.1667, 1.0, 0.4998], ["Si", 0.3333, 0.3333, 0.4998], ["Si", 0.5, 0.6667, 0.4998], ["Si", 0.5, 0.1667, 0.4998], ["Si", 0.6667, 0.5, 0.4998], ["Si", 0.8333, 0.8333, 0.4998], ["Si", 0.6667, 1.0, 0.4998], ["Si", 0.8333, 0.3333, 0.4998], ["Si", 0.0, 0.6667, 0.4998], ["Si", 0.0, 0.1667, 0.4998], ["C", 0.1667, 0.6667, 0.4857], ["C", 0.3333, 0.0, 0.4857], ["C", 0.1667, 0.1667, 0.4857], ["C", 0.3333, 0.5, 0.4857], ["C", 0.5, 0.8333, 0.4857], ["C", 0.5, 0.3333, 0.4857], ["C", 0.6667, 0.6667, 0.4857], ["C", 0.8333, 0.0, 0.4857], ["C", 0.6667, 0.1667, 0.4857], ["C", 0.8333, 0.5, 0.4857], ["C", 0.0, 0.8333, 0.4857], ["C", 0.0, 0.3333, 0.4857], ["Si", 0.1667, 0.6667, 0.4435], ["Si", 0.3333, 0.0, 0.4435], ["Si", 0.1667, 0.1667, 0.4435], ["Si", 0.3333, 0.5, 0.4435], ["Si", 0.5, 0.8333, 0.4435], ["Si", 0.5, 0.3333, 0.4435], ["Si", 0.6667, 0.6667, 0.4435], ["Si", 0.8333, 0.0, 0.4435], ["Si", 0.6667, 0.1667, 0.4435], ["Si", 0.8333, 0.5, 0.4435], ["Si", 0.0, 0.8333, 0.4435], ["Si", 0.0, 0.3333, 0.4435], ["C", 1.0, 0.5, 0.4296], ["C", 0.1667, 0.8333, 0.4296], ["C", 0.0, 0.0, 0.4296], ["C", 0.1667, 0.3333, 0.4296], ["C", 0.3333, 0.6667, 0.4296], ["C", 0.3333, 0.1667, 0.4296], ["C", 0.5, 0.5, 0.4296], ["C", 0.6667, 0.8333, 0.4296], ["C", 0.5, 1.0, 0.4296], ["C", 0.6667, 0.3333, 0.4296], ["C", 0.8333, 0.6667, 0.4296], ["C", 0.8333, 0.1667, 0.4296], ["Si", 1.0, 0.5, 0.3873], ["Si", 0.1667, 0.8333, 0.3873], ["Si", 0.0, 0.0, 0.3873], ["Si", 0.1667, 0.3333, 0.3873], ["Si", 0.3333, 0.6667, 0.3873], ["Si", 0.3333, 0.1667, 0.3873], ["Si", 0.5, 0.5, 0.3873], ["Si", 0.6667, 0.8333, 0.3873], ["Si", 0.5, 1.0, 0.3873], ["Si", 0.6667, 0.3333, 0.3873], ["Si", 0.8333, 0.6667, 0.3873], ["Si", 0.8333, 0.1667, 0.3873], ["C", 0.1667, 0.6667, 0.3732], ["C", 0.3333, 0.0, 0.3732], ["C", 0.1667, 0.1667, 0.3732], ["C", 0.3333, 0.5, 0.3732], ["C", 0.5, 0.8333, 0.3732], ["C", 0.5, 0.3333, 0.3732], ["C", 0.6667, 0.6667, 0.3732], ["C", 0.8333, 0.0, 0.3732], ["C", 0.6667, 0.1667, 0.3732], ["C", 0.8333, 0.5, 0.3732], ["C", 0.0, 0.8333, 0.3732], ["C", 0.0, 0.3333, 0.3732], ["H", 0.1667, 0.6667, 0.3493], ["H", 0.3333, 0.0, 0.3493], ["H", 0.1667, 0.1667, 0.3493], ["H", 0.3333, 0.5, 0.3493], ["H", 0.5, 0.8333, 0.3493], ["H", 0.5, 0.3333, 0.3493], ["H", 0.6667, 0.6667, 0.3493], ["H", 0.8333, 0.0, 0.3493], ["H", 0.6667, 0.1667, 0.3493], ["H", 0.8333, 0.5, 0.3493], ["H", 0.0, 0.8333, 0.3493], ["H", 0.0, 0.3333, 0.3493], ["Si", 0.0082, 0.5072, 0.0058], ["Si", 0.1737, 0.8325, 0.9977], ["Si", 0.0063, 0.0048, 0.0036], ["Si", 0.1697, 0.332, 1.0], ["Si", 0.3484, 0.6668, 0.9979], ["Si", 0.3325, 0.1659, 0.0011], ["Si", 0.5057, 0.4999, 0.0002], ["Si", 0.6743, 0.8415, 0.9993], ["Si", 0.5036, 0.0062, 0.9953], ["Si", 0.6664, 0.3375, 0.0001], ["Si", 0.8411, 0.6793, 0.9988], ["Si", 0.8375, 0.1772, 1.0], ["C", 0.178, 0.6688, 0.0137], ["C", 0.3382, 0.0015, 0.0126], ["C", 0.1702, 0.1694, 0.0161], ["C", 0.3373, 0.4987, 0.0136], ["C", 0.5062, 0.8409, 0.0118], ["C", 0.501, 0.3328, 0.015], ["C", 0.6705, 0.6721, 0.0136], ["C", 0.8389, 0.0092, 0.0141], ["C", 0.6686, 0.17, 0.013], ["C", 0.8378, 0.507, 0.0126], ["C", 0.0077, 0.8378, 0.0146], ["C", 0.0045, 0.3377, 0.0143], ["Si", 0.1691, 0.667, 0.0563], ["Si", 0.3345, 0.0, 0.0553], ["Si", 0.1677, 0.1671, 0.0572], ["Si", 0.334, 0.4996, 0.0558], ["Si", 0.5009, 0.835, 0.055], ["Si", 0.4995, 0.3324, 0.0565], ["Si", 0.6671, 0.668, 0.0558], ["Si", 0.8335, 0.0016, 0.0564], ["Si", 0.6655, 0.1659, 0.0556], ["Si", 0.8338, 0.5016, 0.0563], ["Si", 0.0017, 0.8341, 0.0562], ["Si", 0.0009, 0.3338, 0.0569], ["C", 0.1667, 0.5, 0.0702], ["C", 0.3333, 0.8333, 0.0702], ["C", 0.1667, 1.0, 0.0702], ["C", 0.3333, 0.3333, 0.0702], ["C", 0.5, 0.6667, 0.0702], ["C", 0.5, 0.1667, 0.0702], ["C", 0.6667, 0.5, 0.0702], ["C", 0.8333, 0.8333, 0.0702], ["C", 0.6667, 1.0, 0.0702], ["C", 0.8333, 0.3333, 0.0702], ["C", 0.0, 0.6667, 0.0702], ["C", 0.0, 0.1667, 0.0702], ["Si", 0.1667, 0.5, 0.1125], ["Si", 0.3333, 0.8333, 0.1125], ["Si", 0.1667, 1.0, 0.1125], ["Si", 0.3333, 0.3333, 0.1125], ["Si", 0.5, 0.6667, 0.1125], ["Si", 0.5, 0.1667, 0.1125], ["Si", 0.6667, 0.5, 0.1125], ["Si", 0.8333, 0.8333, 0.1125], ["Si", 0.6667, 1.0, 0.1125], ["Si", 0.8333, 0.3333, 0.1125], ["Si", 0.0, 0.6667, 0.1125], ["Si", 0.0, 0.1667, 0.1125], ["C", 0.1667, 0.6667, 0.1266], ["C", 0.3333, 0.0, 0.1266], ["C", 0.1667, 0.1667, 0.1266], ["C", 0.3333, 0.5, 0.1266], ["C", 0.5, 0.8333, 0.1266], ["C", 0.5, 0.3333, 0.1266], ["C", 0.6667, 0.6667, 0.1266], ["C", 0.8333, 0.0, 0.1266], ["C", 0.6667, 0.1667, 0.1266], ["C", 0.8333, 0.5, 0.1266], ["C", 0.0, 0.8333, 0.1266], ["C", 0.0, 0.3333, 0.1266], ["Si", 0.1667, 0.6667, 0.1688], ["Si", 0.3333, 0.0, 0.1688], ["Si", 0.1667, 0.1667, 0.1688], ["Si", 0.3333, 0.5, 0.1688], ["Si", 0.5, 0.8333, 0.1688], ["Si", 0.5, 0.3333, 0.1688], ["Si", 0.6667, 0.6667, 0.1688], ["Si", 0.8333, 0.0, 0.1688], ["Si", 0.6667, 0.1667, 0.1688], ["Si", 0.8333, 0.5, 0.1688], ["Si", 0.0, 0.8333, 0.1688], ["Si", 0.0, 0.3333, 0.1688], ["C", 1.0, 0.5, 0.1827], ["C", 0.1667, 0.8333, 0.1827], ["C", 0.0, 0.0, 0.1827], ["C", 0.1667, 0.3333, 0.1827], ["C", 0.3333, 0.6667, 0.1827], ["C", 0.3333, 0.1667, 0.1827], ["C", 0.5, 0.5, 0.1827], ["C", 0.6667, 0.8333, 0.1827], ["C", 0.5, 1.0, 0.1827], ["C", 0.6667, 0.3333, 0.1827], ["C", 0.8333, 0.6667, 0.1827], ["C", 0.8333, 0.1667, 0.1827], ["Si", 1.0, 0.5, 0.225], ["Si", 0.1667, 0.8333, 0.225], ["Si", 0.0, 0.0, 0.225], ["Si", 0.1667, 0.3333, 0.225], ["Si", 0.3333, 0.6667, 0.225], ["Si", 0.3333, 0.1667, 0.225], ["Si", 0.5, 0.5, 0.225], ["Si", 0.6667, 0.8333, 0.225], ["Si", 0.5, 1.0, 0.225], ["Si", 0.6667, 0.3333, 0.225], ["Si", 0.8333, 0.6667, 0.225], ["Si", 0.8333, 0.1667, 0.225], ["C", 0.1667, 0.6667, 0.2391], ["C", 0.3333, 0.0, 0.2391], ["C", 0.1667, 0.1667, 0.2391], ["C", 0.3333, 0.5, 0.2391], ["C", 0.5, 0.8333, 0.2391], ["C", 0.5, 0.3333, 0.2391], ["C", 0.6667, 0.6667, 0.2391], ["C", 0.8333, 0.0, 0.2391], ["C", 0.6667, 0.1667, 0.2391], ["C", 0.8333, 0.5, 0.2391], ["C", 0.0, 0.8333, 0.2391], ["C", 0.0, 0.3333, 0.2391], ["H", 0.1667, 0.6667, 0.263], ["H", 0.3333, 0.0, 0.263], ["H", 0.1667, 0.1667, 0.263], ["H", 0.3333, 0.5, 0.263], ["H", 0.5, 0.8333, 0.263], ["H", 0.5, 0.3333, 0.263], ["H", 0.6667, 0.6667, 0.263], ["H", 0.8333, 0.0, 0.263], ["H", 0.6667, 0.1667, 0.263], ["H", 0.8333, 0.5, 0.263], ["H", 0.0, 0.8333, 0.263], ["H", 0.0, 0.3333, 0.263], ["N", 0.9989, 0.0397, 0.8612], ["N", 0.7511, 0.2754, 0.7543], ["Al", 0.4966, 0.7844, 0.7629], ["N", 0.4577, 0.284, 0.8066], ["Si", 0.8535, 0.8713, 0.9487], ["Si", 0.6876, 0.2059, 0.9457], ["Si", 0.6367, 0.9397, 0.8712], ["O", 0.8404, 0.2193, 0.9625], ["N", 0.8956, 0.7214, 0.862], ["O", 0.6594, 0.1794, 0.6995], ["Si", 0.9868, 0.4821, 0.8281], ["Si", 0.6162, 0.0999, 0.765], ["N", 0.3047, 0.9982, 0.7036], ["Si", 0.1667, 0.162, 0.9485], ["Si", 0.9212, 0.3463, 0.7711], ["N", 0.6724, 0.5857, 0.8047], ["Si", 0.7787, 0.15, 0.8219], ["Si", 0.8606, 0.6823, 0.9243], ["N", 0.9412, 0.9564, 0.7501], ["Si", 0.585, 0.4158, 0.94], ["N", 0.3871, 0.5049, 0.8259], ["Si", 0.2991, 0.9199, 0.7407], ["Si", 0.495, 0.3415, 0.6647], ["N", 0.89, 0.3218, 0.8087], ["Si", 0.4555, 0.946, 0.9214], ["Si", 0.4135, 0.4421, 0.7281], ["N", 0.6404, 0.969, 0.7499], ["N", 0.6133, 0.4916, 0.8561], ["N", 0.6965, 0.5508, 0.9161], ["Si", 0.8658, 0.8654, 0.8744], ["Si", 0.2809, 0.1447, 0.6917], ["O", 0.0068, 0.0112, 0.965], ["O", 0.0412, 0.9619, 0.8055], ["N", 0.8153, 0.9535, 0.7036], ["O", 0.4631, 0.6219, 0.699], ["O", 0.3323, 0.766, 0.9204], ["N", 0.2788, 0.4549, 0.7469], ["Si", 0.5176, 0.4638, 0.8237], ["Al", 0.0336, 0.337, 0.9375], ["O", 0.3995, 0.6629, 0.9637], ["O", 0.0075, 0.4895, 0.6484], ["N", 0.0408, 0.5294, 0.7612], ["Si", 0.4667, 0.9368, 0.817], ["N", 0.6405, 0.3153, 0.6516], ["Si", 0.7559, 0.9066, 0.742], ["N", 0.6328, 0.7269, 0.7536], ["O", 0.8479, 0.049, 0.8118], ["O", 0.1767, 0.331, 0.8676], ["N", 0.5201, 0.4209, 0.7543], ["O", 0.8677, 0.6769, 0.6469], ["N", 0.7428, 0.1338, 0.8595], ["N", 0.1513, 0.5313, 0.9361], ["N", 0.8415, 0.4816, 0.7034], ["O", 0.733, 0.2622, 0.912], ["O", 0.2926, 0.6207, 0.6473], ["Si", 0.182, 0.5461, 0.7396], ["Si", 0.0713, 0.1841, 0.8859], ["Si", 0.8426, 0.2771, 0.8839], ["N", 0.4601, 0.8596, 0.8534], ["Si", 0.9971, 0.825, 0.6625], ["N", 0.7841, 0.1183, 0.6515], ["Si", 0.4185, 0.2329, 0.7689], ["O", 0.3959, 0.826, 0.6817], ["Al", 0.1605, 0.2788, 0.7702], ["N", 0.8548, 0.7192, 0.9619], ["N", 0.3424, 0.9867, 0.8307], ["N", 0.0033, 0.6624, 0.9141], ["O", 0.9992, 0.265, 0.7565], ["N", 0.5228, 0.5027, 0.65], ["O", 0.149, 0.3449, 0.6503], ["Si", 0.9749, 0.9591, 0.7129], ["N", 0.6618, 0.3363, 0.9619], ["N", 0.1361, 0.8441, 0.7619], ["Si", 0.0894, 0.978, 0.7705], ["N", 0.4712, 0.3272, 0.9122], ["N", 0.974, 0.8037, 0.7001], ["N", 0.8381, 0.6358, 0.7528], ["N", 0.9576, 0.9627, 0.6508], ["Al", 0.3595, 0.6621, 0.8279], ["Si", 0.3493, 0.6891, 0.7014], ["Si", 0.5445, 0.4965, 0.8927], ["N", 0.1823, 0.8097, 0.9618], ["Si", 0.3449, 0.6062, 0.9284], ["N", 0.5335, 0.0378, 0.9554], ["N", 0.3364, 0.1837, 0.6536], ["O", 0.5185, 0.4815, 0.9649], ["Si", 0.7533, 0.3265, 0.7187], ["N", 0.4855, 0.0271, 0.6495], ["O", 0.5983, 0.9556, 0.9063], ["Si", 0.6489, 0.1613, 0.6632], ["N", 0.1333, 0.2446, 0.8112], ["N", 0.1604, 0.1404, 0.9123], ["O", 0.1676, 0.7476, 0.8661], ["Si", 0.1457, 0.4879, 0.6635], ["O", 0.2995, 0.1539, 0.9649], ["N", 0.9192, 0.4577, 0.8653], ["Si", 0.371, 0.1533, 0.8313], ["N", 0.4378, 0.5698, 0.9046], ["Si", 0.9963, 0.6445, 0.8761], ["Si", 0.3226, 0.8974, 0.8653], ["Si", 0.8418, 0.6321, 0.7135], ["N", 0.1675, 0.8535, 0.6504], ["N", 0.1625, 0.5254, 0.8287], ["O", 0.1188, 0.1042, 0.7008], ["Si", 0.1503, 0.692, 0.935], ["N", 0.8827, 0.8512, 0.9133], ["N", 0.6175, 0.086, 0.8036], ["O", 0.6923, 0.6214, 0.6983], ["N", 0.234, 0.1526, 0.7616], ["Si", 0.9886, 0.6569, 0.7735], ["N", 0.3673, 0.0013, 0.8973], ["N", 0.7052, 0.8364, 0.8643], ["Si", 0.2076, 0.3922, 0.8337], ["N", 0.41, 0.3241, 0.7001], ["N", 0.6588, 0.8066, 0.6529], ["N", 0.9352, 0.6009, 0.8114], ["Si", 0.0059, 0.0763, 0.8234], ["N", 0.4132, 0.7877, 0.7969], ["N", 0.3269, 0.7445, 0.7371], ["N", 0.9588, 0.2363, 0.9033], ["O", 0.327, 0.1967, 0.8607], ["N", 0.4449, 0.0813, 0.758], ["N", 0.1421, 0.2937, 0.963], ["Al", 0.3342, 0.1581, 0.8985], ["Si", 0.3316, 0.9284, 0.6709], ["Si", 0.8044, 0.9707, 0.6664], ["O", 0.715, 0.8735, 0.9633], ["Si", 0.7839, 0.6032, 0.8344], ["N", 0.1775, 0.5409, 0.6997], ["Si", 0.6696, 0.596, 0.7669], ["Si", 0.5977, 0.6495, 0.6737]]}, "definitions": "The barrier for holes is the channel's valence edge less the insulator's, and that for electrons is the insulator's conduction edge less the channel's. By our own rule, the glass's valence edge passes over one filled level for every 20 anions, which in oxides usually puts it 0.2 to 0.7 eV under the highest, and with nitrogen can put it further. Its conduction edge passes over up to as many empty levels that are spread over fewer than ten atoms.", "run_times": ["r²SCAN and HSE06 on the channel's crystal (8 atoms): 8 s on 16 vCPUs (Intel Xeon).", "melt, quench and vibrations of the glass with PET-MAD, 6 runs (127 atoms): 2,326 to 2,972 s each on 4 vCPUs (AMD EPYC).", "r²SCAN relaxation of the glass in the DFT code, 6 runs (127 atoms): 97 to 188 s each on 16 vCPUs (AMD EPYC, Intel Xeon).", "levels of the glass in the DFT code, once with HSE06 and twice with dielectric-dependent PBE0, 6 runs (127 atoms): 137 to 743 s each on 16 vCPUs (AMD EPYC, Intel Xeon).", "melt and quench of the insulator on the channel with PET-MAD, 10 runs (299 atoms): 619 to 1,753 s each on 16 vCPUs (AMD EPYC, Intel Xeon).", "r²SCAN relaxation of the stack in the DFT code, 10 runs (395 atoms): 147 to 484 s each on 16 vCPUs (Intel Xeon)."]}